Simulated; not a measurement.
{"title": "H₂ breaking the Si–O back bond of (*O)₃SiF, on α-cristobalite SiO₂(101) with 4.9 single silanols per nm²", "sort": "cleavage of a back bond", "process": "chemical etching, by neutral molecules or atoms in a vacuum, with no ions, light or solvent", "equation": "(*O)₃SiF + H₂(g) → (*O)₂SiHF + *OH", "notation": "A star marks an atom that is bound to the rest of the solid, a dot a dangling bond, and (g) one molecule or atom in the gas.", "surface": "α-cristobalite SiO₂(101) with 4.9 single silanols per nm². On the reacting Si atom, F took the place of OH.", "molecules": ["H₂, hydrogen"], "series": [{"series": "A molecule breaks one of a surface atom's bonds (the proton's relay: none; the surface: α-cristobalite SiO₂(101) with 4.9 single silanols per nm²; the site: 1; the bond: to *O (a back bond); the atom's end groups: F; the atom's bonds to the solid: 3)", "what_changes": "the etchant", "here": "H₂"}, {"series": "A molecule breaks one of a surface atom's bonds (the etchant: H₂; the proton's relay: none; the atom's end groups: F; the atom's bonds to the solid: 3; the kind of bond: one to the solid)", "what_changes": "the surface and its site", "here": "α-cristobalite SiO₂(101) with 4.9 single silanols per nm²; site 1; (*O)₃SiF; bond to *O (a back bond)"}, {"series": "A molecule breaks one of a surface atom's bonds (the etchant: H₂; the proton's relay: none; the surface: α-cristobalite SiO₂(101) with 4.9 single silanols per nm²; the site: 1; the atom's end groups at first: F; the kind of bond: one to the solid; the earlier steps' gas: HF)", "what_changes": "the number of earlier steps on that atom", "here": "0, (*O)₃SiF, bond to *O (a back bond)"}], "method": {"slab": "The slab was cut from the bulk crystal, with two sheets of tetrahedra. Its lowest layers are held at the bulk's places, and their cut bonds are capped with H. Its top was annealed with the learned potential PET-MAD-S 1.6, and r²SCAN+rVV10 then chose among several forms. For this record DFT relaxed all but the 40 held atoms of the slab's 111 (Si₃₂H₁₅O₆₃F), in a periodic cell of 12.86 by 12.86 Å at 99° (1.63 nm²) that is 25 Å high. The cell's sides and the held atoms' places were set beforehand, with our DFT code, another plane-wave PAW code.", "dft": "Plane-wave PAW DFT in VASP 6.6.1, with a cutoff of 500 eV, the Γ point alone, Gaussian smearing of 0.01 eV and a dipole correction. Each gas is one molecule in a box, at the same cutoff. The PAW datasets are VASP's F_GW_new, H_GW, O_GW_new and Si, whose projectors are applied in real space on slabs. Structures were converged on r²SCAN+rVV10's own forces, to 0.03 eV/Å unless a doubt says otherwise, by our optimiser, in which a learned potential only chooses the next point. Each energy is then a single point from a fresh start, with its total moment held at a whole number. Where a closed shell on a slab had orbitals that polarise easily, or a narrow gap, a start with opposed moments was tried too, and a triplet if that won, if the gap was narrow or, in r²SCAN+rVV10, if one atom had filled and empty levels close together. A molecule with a small gap was tried at other total moments. Other methods began from r²SCAN+rVV10's moments, and on a slab kept an open shell's total. The lowest state is given, and that search can miss a lower one. The values in HSE06-D3(BJ), rev-vdW-DF2 and RPBE are such single points on r²SCAN+rVV10's structures, and not those methods' own minima or saddles. RPBE has no dispersion term, so can put a state that dispersion binds, as it does a large adsorbed molecule, far too high. Short launches in RPBE start each run, seed its spins, and print the charges of r²SCAN+rVV10's orbitals, which they then hold still. Their energies and forces, of which VASP can warn, aren't used. HSE06's exact exchange is on VASP's coarser grid (PRECFOCK = Fast), which by an estimate puts about 1% of such cases off by 0.02 to 0.05 eV, or over 10% of a small value.", "search": "Paths were searched with the potential PET-MAD (PET-MAD-S 1.6, learned from r²SCAN without spin), with D3(BJ) added. From 3 choices of reacting atoms it relaxed 178 poses with the bonds half made, tried to climb from 7 of them to saddles, and drove the bonds from 16 other starts, and found 23 paths, repeats included. 6 of the lowest paths were then tried in DFT. The record gives one that runs downhill from the gas if there is one, and otherwise the lowest, preferring those without side reactions. Each saddle has a negative curvature in DFT, and was followed down on both sides. A lower path, or another reaction altogether, may exist. Any barrier between the gas and the path's start wasn't searched for in DFT. Beside those counts, a second search from 26 new starts, with another learned potential, offered DFT two further paths. The lowest product was also sought by a second search, from new starts.", "clusters": "A value “on a cluster” is the slab's in HSE06-D3(BJ), plus the named method's less HSE06-D3(BJ)'s on H7FO3Si2, which is cut from each structure around the reacting atoms, with H on its 5 cut bonds. A gas is its own cluster. Those runs are PySCF's, all-electron and scalar-relativistic (X2C), with density fitting and no counterpoise correction. The functionals are in x2c-TZVPPall with added diffuse functions, and the VV10 and rVV10 terms are evaluated on densities that were converged without them. CCSD(T) is on restricted Hartree–Fock orbitals in x2c-TZVPPall, with a frozen core, and without the empty natural orbitals that MP2 and HSE06 hardly fill. MP2 adds those orbitals and the step to x2c-QZVPPall with diffuse functions, without extrapolating. Whatever the cluster leaves out, such as most of a molecule's binding by dispersion, stays the hybrid's. As a test of the cut, the change from r²SCAN+rVV10 to HSE06-D3(BJ) in the barrier differs by 0.02 eV between cluster and slab, or 1% of that value. In six steps of deposition, ωB97M-V's values on a cluster lay a mean 0.07 eV (6%) from its values on the whole slab in our DFT code, mostly binding more, and 0.19 eV (25%) for one adsorption.", "zero_point_terms": "They are harmonic, from the vibrations of 8 atoms at and around the reacting bonds, with all the others held. DFT's are from central differences of 0.03 Å, which soften the turning of an X–H, so that a free H₂'s or HF's reads up to about 200i cm⁻¹. "}, "known_errors": ["Where 17 saddles from the same search were set against experiments, mostly for small molecules on silicon and metals, r²SCAN+rVV10's energy from the gas was off by 0.38 eV on average (70% of their mean size), and too low in 16. Against seven measured activation energies of eliminations from silanes, halodisilanes and germanes in the gas, r²SCAN+rVV10 with zero-point terms was off by 0.18 eV on average (8%), and missed our mark on the changes between like reactions (0.28 eV off, or about 100% of their mean size). On those molecules ωB97M-V (7%) and CCSD(T) (5%) met our marks. The highest step of one atom's removal didn't predict the measured activation energies of eight whole etches of Si and SiO₂, and missed our mark. Three of those, all by halogens or their atoms, had a stage for which no path to a stable product was found, and the other five were off by 0.8 eV on average (about 80%). These checks, and any counts of repeated searches, are from calculations in our DFT code, another code. The quickest 26 of 28 steps that were searched afresh in both codes had the same sort of outcome, though in one a search found only a part of the path. Their r²SCAN+rVV10 barriers and other energies differed by a mean 0.018 eV (under 2%), and by at most 0.05 eV but for two reaction energies (0.13 and 0.28 eV), whose searches probably found different products. The other 2 weren't compared.", "In a random 44 steps with a whole barrier, a harder search from another seed moved that by a mean 0.04 eV (3%), and lowered no highest saddle by over 0.05 eV, but in two it found only a barrier 0.3 or 0.5 eV (5 or 48%) higher. Of eight with a partial or stray path, it lowered one by 1.05 eV (75% of those barriers' mean). Of 11 with no barrier, it gave a saddle in one. ", "Energies are electronic ones, extrapolated to no smearing, with no zero-point, thermal or entropy terms and no spin–orbit coupling. They hold for this slab and coverage, and the slab's size wasn't varied for this case."], "reacting_bonds": {"mechanism_searched": "The reacting Si atom gains H, and the O atom from which it parts gains H.", "site_and_mechanism": "directly", "bonds_to_form": ["Si81–H112", "O85–H113"], "bonds_to_break": ["H112–H113", "Si81–O85"]}, "outcome": "One saddle was found on the path.", "values": [{"quantity": "barrier", "definition": "The energy of the saddle less that of the adsorbed complex. The path itself starts 0.05 eV above the latter, and no barrier between those two was calculated.", "eV": {"r²SCAN+rVV10": 2.52, "CCSD(T) on a cluster": 2.8, "HSE06-D3(BJ)": 2.51, "rev-vdW-DF2": 2.45, "RPBE": 2.56, "ωB97M-V on a cluster": 2.65}, "agreement": "The slab's 3 methods with dispersion span 0.07 eV, or 3% of r²SCAN+rVV10's value.", "zero_point_term_to_add_eV": {"r²SCAN+rVV10": 0.08}}, {"quantity": "saddle's energy from the gas", "definition": "The energy of the saddle less that of the reactants apart. It's negative where the saddle lies below the gas's level.", "eV": {"r²SCAN+rVV10": 2.45, "CCSD(T) on a cluster": 2.73, "HSE06-D3(BJ)": 2.43, "rev-vdW-DF2": 2.38, "RPBE": 2.58, "ωB97M-V on a cluster": 2.58}, "agreement": "The slab's 3 methods with dispersion agree on the sign, and span 0.07 eV, or 3% of r²SCAN+rVV10's value. RPBE, without dispersion, has the same sign as r²SCAN+rVV10.", "zero_point_term_to_add_eV": {"r²SCAN+rVV10": 0.11}}, {"quantity": "reverse barrier", "definition": "The energy of the saddle less that of the path's end.", "eV": {"r²SCAN+rVV10": 1.03, "CCSD(T) on a cluster": 1.23, "HSE06-D3(BJ)": 1.07, "rev-vdW-DF2": 0.95, "RPBE": 0.87, "ωB97M-V on a cluster": 1.17}, "agreement": "The slab's 3 methods with dispersion span 0.12 eV, or 12% of r²SCAN+rVV10's value.", "zero_point_term_to_add_eV": {"r²SCAN+rVV10": -0.13}}, {"quantity": "adsorption energy", "definition": "The energy of the adsorbed complex less that of the reactants apart. It's negative where the gas binds, before it reacts. Only places near the reacting sites were searched.", "eV": {"r²SCAN+rVV10": -0.07, "CCSD(T) on a cluster": -0.07, "HSE06-D3(BJ)": -0.08, "rev-vdW-DF2": -0.07, "RPBE": 0.02, "ωB97M-V on a cluster": -0.08}, "agreement": "The slab's 3 methods with dispersion agree on the sign, and span 0.01 eV.", "zero_point_term_to_add_eV": {"r²SCAN+rVV10": 0.03}}, {"quantity": "reaction energy", "definition": "The energy of the path's end less that of the reactants apart. It's negative where the step releases energy. The product is the minimum in which this path ends, and may not be the lowest.", "eV": {"r²SCAN+rVV10": 1.42, "CCSD(T) on a cluster": 1.5, "HSE06-D3(BJ)": 1.36, "rev-vdW-DF2": 1.43, "RPBE": 1.71, "ωB97M-V on a cluster": 1.41}, "agreement": "The slab's 3 methods with dispersion agree on the sign, and span 0.07 eV, or 5% of r²SCAN+rVV10's value. RPBE, without dispersion, has the same sign as r²SCAN+rVV10.", "zero_point_term_to_add_eV": {"r²SCAN+rVV10": 0.23}}, {"quantity": "reaction energy to the lowest product found", "definition": "The same equation's energy, to the lowest product of a separate search over sites and conformers, which a learned potential proposed and DFT relaxed. No path to that product was calculated. This case's series take this value. Its route or site: directly. In it O57 is bonded to H113 and Si53; Si81 is bonded to H112, F111, O85 and O78; H112 is bonded to Si81; H113 is bonded to O57.", "eV": {"r²SCAN+rVV10": 0.99, "HSE06-D3(BJ)": 0.93, "rev-vdW-DF2": 0.94, "RPBE": 1.09}, "agreement": "The slab's 3 methods with dispersion agree on the sign, and span 0.06 eV, or 6% of r²SCAN+rVV10's value. RPBE, without dispersion, has the same sign as r²SCAN+rVV10."}], "rate_constants": {"about": "log₁₀ of rates in s⁻¹ over one saddle at one site, by harmonic transition-state theory. Each takes its method's energies, and r²SCAN+rVV10's quantum vibrations of the atoms that the zero-point terms cover, with those under 50 cm⁻¹ raised to that. The spread is that of the methods with dispersion. It isn't the whole error, since tunnelling, other paths, anharmonic motion and the other atoms' entropy are left out. None is given where a barrier is too low for the theory, or from a molecule that the method binds by under 3kT. They haven't been checked against measurements, and aren't rates of growth or etching.", "tables": [{"of": "From the gas over the saddle. It's for a free site and an ideal gas at 1 Torr, and holds while adsorbed molecules mostly desorb again. None is given where they would mostly fill the site.", "rates": [{"celsius": 25, "log10_per_second": {"r²SCAN+rVV10": -38.5, "CCSD(T) on a cluster": -43.1, "HSE06-D3(BJ)": -38.1, "rev-vdW-DF2": -37.2, "RPBE": -40.6, "ωB97M-V on a cluster": -40.6}, "spread_in_decades": 5.9}, {"celsius": 250, "log10_per_second": {"r²SCAN+rVV10": -20.3, "CCSD(T) on a cluster": -23.0, "HSE06-D3(BJ)": -20.1, "rev-vdW-DF2": -19.6, "RPBE": -21.5, "ωB97M-V on a cluster": -21.5}, "spread_in_decades": 3.4}, {"celsius": 600, "log10_per_second": {"r²SCAN+rVV10": -10.7, "CCSD(T) on a cluster": -12.2, "HSE06-D3(BJ)": -10.5, "rev-vdW-DF2": -10.2, "RPBE": -11.4, "ωB97M-V on a cluster": -11.4}, "spread_in_decades": 2.0}]}, {"of": "Backwards from the path's end over the saddle.", "rates": [{"celsius": 25, "log10_per_second": {"r²SCAN+rVV10": -2.8, "CCSD(T) on a cluster": -6.1, "HSE06-D3(BJ)": -3.4, "rev-vdW-DF2": -1.4, "RPBE": 0.0, "ωB97M-V on a cluster": -5.1}, "spread_in_decades": 4.7}, {"celsius": 250, "log10_per_second": {"r²SCAN+rVV10": 3.8, "CCSD(T) on a cluster": 1.9, "HSE06-D3(BJ)": 3.4, "rev-vdW-DF2": 4.6, "RPBE": 5.4, "ωB97M-V on a cluster": 2.5}, "spread_in_decades": 2.7}, {"celsius": 600, "log10_per_second": {"r²SCAN+rVV10": 7.3, "CCSD(T) on a cluster": 6.2, "HSE06-D3(BJ)": 7.1, "rev-vdW-DF2": 7.8, "RPBE": 8.3, "ωB97M-V on a cluster": 6.5}, "spread_in_decades": 1.6}]}]}, "states": {"about": "All of these are r²SCAN+rVV10's, unless a key names another method. An atom's number is its place in the cell, and a bonded neighbour is any atom within about 1.3 times the sum of the covalent radii, which at a saddle can be a mere contact. Energies count from the surface before the step, with any arriving gas far away. An imaginary wavenumber is from DFT's curvature along a direction that the optimiser's model gave, so its size is roughly a lower limit. Stiff vibrations are the harmonic ones above 1300 cm⁻¹, of the atoms around the reacting bonds alone. A slab's gap and edges are those of the whole thin slab at its k-points, surface states and underside included, so they aren't the material's own. Where a molecule has no bound empty level, its LUMO is a state of its box. The dipole is the whole cell's, and is positive where its positive end is on top. Bader's charges are from VASP's smooth valence density, in basins that critic2 found, and in tests lay up to 0.23 e from those of our DFT code (about 6% of Si's, and 10% of H's). ", "in_order": [{"state": "the surface before the step", "is": "a minimum", "lengths_Å": {"Si81–O85": 1.61}, "bonded_neighbours_Å": {"Si81": "F111 1.58, O85 1.61, O57 1.61, O78 1.61", "O85": "Si81 1.61, Si61 1.62"}, "bader_charges_e": {"Si81": 3.26, "O85": -1.62}, "gap_eV": {"r²SCAN+rVV10": 6.68, "HSE06-D3(BJ)": 7.75}, "band_edges_from_the_vacuum_eV": {"r²SCAN+rVV10": {"highest_filled": -8.21, "lowest_empty": -1.53}, "HSE06-D3(BJ)": {"highest_filled": -9.15, "lowest_empty": -1.4}}, "dipole_e_Å": -0.08, "angles_deg": {"Si81–O85–Si61": 141}}, {"state": "the arriving gas", "is": "a molecule of H₂", "lengths_Å": {"H112–H113": 0.74}, "stiff_vibrations_per_cm": [4388], "bonded_neighbours_Å": {"H112": "H113 0.74", "H113": "H112 0.74"}, "bader_charges_e": {"H112": 0.0, "H113": 0.0}, "homo_lumo_gap_eV": {"r²SCAN+rVV10": 10.86, "HSE06-D3(BJ)": 11.46}}, {"state": "the adsorbed complex", "is": "a minimum off the path, the lowest that was found with the gas whole, which may lie at another site", "energy_eV": -0.07, "lengths_Å": {"H112–H113": 0.75, "H113–O86": 2.88, "H112–Si81": 3.43}, "stiff_vibrations_per_cm": [4346], "bonded_neighbours_Å": {"Si81": "F111 1.58, O85 1.61, O78 1.61, O57 1.61", "O86": "Si82 1.62, Si62 1.62", "H112": "H113 0.75", "H113": "H112 0.75"}, "bader_charges_e": {"Si81": 3.26, "O86": -1.62, "H112": -0.03, "H113": 0.03, "sum over the atoms from the gas": 0.0}, "gap_eV": {"r²SCAN+rVV10": 6.72, "HSE06-D3(BJ)": 7.8}, "dipole_e_Å": -0.06}, {"state": "the path's start", "is": "a minimum", "energy_eV": -0.02, "lengths_Å": {"Si81–H112": 3.59, "O85–H113": 3.02, "H112–H113": 0.74, "Si81–O85": 1.6}}, {"state": "the saddle", "is": "a saddle", "energy_eV": 2.45, "lengths_Å": {"Si81–H112": 1.67, "O85–H113": 1.16, "H112–H113": 1.08, "Si81–O85": 1.8}, "angles_deg": {"H113–H112–Si81": 80, "O85–Si81–H112": 73, "H112–H113–O85": 135, "Si81–O85–H113": 72}, "imaginary_wavenumber_per_cm": 1198, "stiff_vibrations_per_cm": [1833, 2020], "bonded_neighbours_Å": {"Si81": "O78 1.62, O57 1.64, O85 1.80, F111 1.65, H112 1.67, H113 1.82", "O85": "H113 1.16, Si61 1.66, Si81 1.80", "H112": "Si81 1.67", "H113": "O85 1.16, Si81 1.82"}, "bader_charges_e": {"Si81": 3.21, "O85": -1.53, "H112": -0.55, "H113": 0.52, "sum over the atoms from the gas": -0.02}, "gap_eV": {"r²SCAN+rVV10": 6.65, "HSE06-D3(BJ)": 7.75}, "dipole_e_Å": -0.11}, {"state": "the path's end", "is": "a minimum", "energy_eV": 1.42, "lengths_Å": {"Si81–H112": 1.46, "O85–H113": 0.96, "H112–H113": 2.09, "Si81–O85": 2.53}, "stiff_vibrations_per_cm": [2338, 3826], "bonded_neighbours_Å": {"Si81": "H112 1.46, O57 1.61, O78 1.62, F111 1.63", "O85": "H113 0.96, Si61 1.63", "H112": "Si81 1.46", "H113": "O85 0.96"}, "bader_charges_e": {"Si81": 3.1, "O85": -1.47, "H112": -0.63, "H113": 0.67, "sum over the atoms from the gas": 0.04}, "gap_eV": {"r²SCAN+rVV10": 6.66, "HSE06-D3(BJ)": 7.69}, "dipole_e_Å": 0.04}]}, "structures": {"about": "Positions in Å of the reacting groups and the atoms that hold them, with the vacuum along +z. The minima and saddles are r²SCAN+rVV10's. The slab is periodic in its plane, so two bonded atoms may be printed a cell apart.", "the path's start": "O57 5.29 11.11 11.66; Si61 7.41 14.06 11.86; O78 3.75 13.10 12.42; Si81 5.11 12.29 12.75; O85 6.37 13.28 12.83; F111 4.94 11.62 14.17; H112 4.31 14.85 15.14; H113 4.97 15.04 14.84", "the saddle": "O57 5.37 11.22 11.65; Si61 7.43 14.06 11.84; O78 3.67 13.05 12.45; Si81 4.93 12.15 12.92; O85 6.36 13.25 12.82; F111 4.37 10.90 13.84; H112 5.12 12.85 14.42; H113 5.93 13.34 13.89", "the path's end": "O57 5.34 11.11 11.73; Si61 7.50 14.20 11.79; O78 3.62 12.90 12.52; Si81 4.67 11.78 13.03; O85 6.40 13.61 12.83; F111 3.79 10.57 13.69; H112 5.42 12.09 14.24; H113 6.60 13.75 13.76"}, "run_times": ["search for the lowest product with the learned potential PET-MAD and D3(BJ) (113 atoms): 477 s on 16 vCPUs (AMD EPYC).", "search for the step's paths with the learned potential PET-MAD and D3(BJ) (113 atoms): 3,559 s on 16 vCPUs (Intel Xeon).", "starts for a second search with the learned potential PET-MAD and D3(BJ) (113 atoms): 395 s on 8 vCPUs (AMD EPYC).", "searches for saddles and their ends with a learned potential, and not DFT (113 atoms): 43 s on one shared H100.", "single points on a second search's paths with the learned potential PET-MAD and D3(BJ) (113 atoms): 128 s on 4 vCPUs (AMD EPYC).", "first guesses at the step's saddles with the learned potential PET-MAD and D3(BJ) (113 atoms): 441 s on 16 vCPUs (Intel Xeon).", "relaxations with a learned potential, and not DFT (113 atoms): 34 s on one shared H100.", "checks of the proposed structures with the learned potential PET-MAD and D3(BJ) (113 atoms): 62 s on 8 vCPUs (AMD EPYC).", "single points of a molecule or a capped cluster in HSE06-D3(BJ), ωB97M-V, r²SCAN+rVV10, in a triple-zeta basis, in PySCF, 5 runs (2 to 13 atoms): 5 to 101 s each on 8 vCPUs (AMD EPYC, Intel Xeon).", "CCSD(T) of a molecule or a capped cluster in a triple-zeta basis, with MP2 in a quadruple-zeta one, in PySCF, 5 runs (2 to 13 atoms): 5 to 189 s each on 8 vCPUs (AMD EPYC, Intel Xeon)."]}